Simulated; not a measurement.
{"property": "segregation of a dopant, solute or vacancy to a planar fault", "host": "Cu", "host_structure": "fcc", "fault": "coherent twin boundary on (1 1 1)", "guest": "Be on a site of Cu", "series": ["Guests on sites of Cu at the coherent twin boundary on (1 1 1) in fcc Cu"], "definition": "A segregation energy is that of the cell with the guest at a site, less that with it at the reference, 8.3 Å from the fault's middle. A negative one means that the fault binds the guest.", "method": "r²SCAN, with plane waves and PAW, in a fixed periodic cell of 192 sites, in which the faults lie 17 Å apart and the guest 8.8 Å from its images. The learned potential PET-MAD, which knows no charge, relaxed 15 starts, with the guest or its neighbours pushed off each site. r²SCAN relaxed every atom, from each ideal site, keeping each start's symmetry. The plane waves faded out smoothly about a cutoff of 450 eV, with Gaussian smearing of 0.2 eV, and energies are taken to zero width. It was relaxed on 4×4×1 k-points, and its energy is on 7×7×2. The DFT code's search for lower electronic states ran on each final structure, on the coarser mesh, and included magnetic ones. PBEsol and RPBE repeated the main sites as single points on r²SCAN's structures, at 360 and 360 eV. The structures were scaled by 0.997 for PBEsol and 1.027 for RPBE, which brings the pure host to that functional's own volume. There is no spin–orbit coupling, and no vibration or temperature. Neighbours are listed out to 3.08 Å, or to 1.22 times the nearest one's distance if that is more.", "known_errors": "No segregation energy has been checked directly. The changes that they imply in an intrinsic fault's energy missed their check against four measured alloys of Cu and Ag, with 5 to 10% of solute: all fell, as measured, but the median error was 75% (8 mJ/m²), and the three of Cu fell too far. Wider or longer cells, or denser k-meshes, moved the energies of ten substitutional solutes in nonmagnetic elemental metals by 0.005 eV (5%) on average, and at most by 0.02. Larger cells weren't tried in compounds. A search with three times the starts and no symmetry changed one of 13 cases drawn at random, none of them an interstitial, by over 0.01 eV. That was Ni in TiN, by 0.06, which can leave its site in several directions. A metal's expansion is an estimate, corrected by the finer mesh's stress and a guessed stiffness, and can differ by 0.05 Å from its relaxed structure's.", "segregation_energy_on_the_site_nearest_the_fault's_middle_eV": {"r2SCAN": -0.031, "PBEsol": -0.03, "RPBE": -0.025}, "agreement": "The methods agree on the sign. They span 0.006, or 21% of their mean size.", "sites": [{"height_ang": 0.0, "segregation_energy_eV": {"r2SCAN": -0.031, "PBEsol": -0.03, "RPBE": -0.025}, "r2SCAN": {"without_the_guest": {"stacking": "hexagonal", "neighbours_ang": "12 Cu at 2.530", "bader_charge_e": 0.0}, "neighbours_ang": "6 Cu at 2.491, 6 Cu at 2.497", "move_off_the_site_ang": 0.0, "segregation_on_the_coarser_mesh_eV": -0.027}}, {"height_ang": -2.07, "segregation_energy_eV": {"r2SCAN": -0.006, "PBEsol": -0.007, "RPBE": -0.003}, "r2SCAN": {"without_the_guest": {"stacking": "cubic", "neighbours_ang": "9 Cu at 2.528, 3 Cu at 2.532", "bader_charge_e": 0.0}, "neighbours_ang": "12 Cu at 2.495", "move_off_the_site_ang": 0.0, "bader_charge_e": 1.26, "segregation_on_the_coarser_mesh_eV": -0.002}}, {"height_ang": -4.13, "segregation_energy_eV": {"r2SCAN": -0.002}, "r2SCAN": {"without_the_guest": {"stacking": "cubic", "neighbours_ang": "12 Cu at 2.528", "bader_charge_e": 0.0}, "neighbours_ang": "6 Cu at 2.491, 6 Cu at 2.497", "move_off_the_site_ang": 0.0, "bader_charge_e": 1.27, "segregation_on_the_coarser_mesh_eV": -0.003}}, {"height_ang": -6.2, "segregation_energy_eV": {"r2SCAN": -0.001}, "r2SCAN": {"without_the_guest": {"stacking": "cubic", "neighbours_ang": "12 Cu at 2.528", "bader_charge_e": 0.0}, "neighbours_ang": "6 Cu at 2.492, 6 Cu at 2.497", "move_off_the_site_ang": 0.0, "bader_charge_e": 1.26, "segregation_on_the_coarser_mesh_eV": -0.003}}, {"height_ang": -8.26, "role": "the reference", "stands_at_eV": 0.0, "r2SCAN": {"without_the_guest": {"stacking": "cubic", "neighbours_ang": "12 Cu at 2.528", "bader_charge_e": 0.0}, "neighbours_ang": "6 Cu at 2.491, 6 Cu at 2.497", "move_off_the_site_ang": 0.0, "bader_charge_e": 1.27}}], "change_in_the_fault's_energy_for_each_percent_of_those_sites_mJ_per_m2": {"about": "It's an estimate for dilute guests spread at random, with no segregation. One part sums the energies on the 5 atomic planes of Cu nearest the fault, and is uncertain by about 0.7, from the reference alone. The other is from the fault's own stress, as each per cent changes the lattice by −0.081%, taken as alike along all axes.", "r2SCAN": -1.5, "its_parts": {"from_the_sites": -1.3, "from_the_lattice": -0.1}}, "relaxation_volume_at_the_reference_from_the_cell's_pressure_r2SCAN_ang3": -2.8, "clean_fault_r2SCAN": {"energy_mJ_per_m2": 24.3, "expansion_along_the_normal_ang": 0.01, "volume_for_each_site_ang3": 11.43}, "perfect_crystal_r2SCAN": {"space_group": "Fm-3m (225)", "unstrained_cell_to_which_the_indices_refer": {"a_ang": 3.576, "b_ang": 3.576, "c_ang": 3.576, "alpha": 90.0, "beta": 90.0, "gamma": 90.0}, "bulk_modulus_at_fixed_shape_and_sites_GPa": 162}, "structures_r2SCAN": {"about": "The atoms are those nearest the guest, in Å from it, with z along the fault's normal.", "cell_ang": [[7.585, -4.379, 0.0], [0.0, 8.759, 0.0], [0.0, 0.0, 33.043]], "at_a_height_of_0.0_ang": ["Be 0.000 0.000 0.000", "Cu -1.247 0.720 -2.032", "Cu -1.247 0.720 2.032", "Cu 0.000 -1.440 -2.032", "Cu 0.000 -1.440 2.032", "Cu 1.247 0.720 -2.032", "Cu 1.247 0.720 2.032", "Cu 1.242 2.166 0.000", "Cu 2.497 -0.007 0.000", "Cu -1.255 -2.159 0.000", "Cu 1.255 -2.159 0.000", "Cu -2.497 -0.007 0.000", "Cu -1.242 2.166 0.000", "Cu -2.535 -1.464 -2.068", "Cu -2.535 -1.464 2.068", "Cu 2.535 -1.464 -2.068", "Cu 2.535 -1.464 2.068", "Cu 0.000 2.928 -2.068", "Cu 0.000 2.928 2.068", "Cu -1.263 -0.729 -4.118", "Cu -1.263 -0.729 4.118", "Cu 0.000 1.458 -4.118", "Cu 0.000 1.458 4.118", "Cu 1.263 -0.729 -4.118", "Cu 1.263 -0.729 4.118", "Cu 3.785 2.185 0.000", "Cu 0.000 -4.371 0.000", "Cu -3.785 2.185 0.000", "Cu 3.788 0.726 -2.063", "Cu 3.788 0.726 2.063"], "at_the_reference": ["Be 0.000 0.000 0.000", "Cu 1.247 0.720 -2.033", "Cu -1.247 -0.720 2.033", "Cu 1.247 -0.720 2.033", "Cu 0.000 -1.440 -2.033", "Cu 0.000 1.440 2.033", "Cu -1.247 0.720 -2.033", "Cu 1.249 2.162 0.000", "Cu 2.497 0.000 0.000", "Cu -1.249 -2.162 0.000", "Cu 1.249 -2.162 0.000", "Cu -2.497 0.000 0.000", "Cu -1.249 2.162 0.000", "Cu 2.532 1.462 2.063", "Cu -2.532 -1.462 -2.063", "Cu 0.000 -2.924 2.063", "Cu 2.532 -1.462 -2.063", "Cu -2.532 1.462 2.063", "Cu 0.000 2.924 -2.063", "Cu 1.263 0.729 4.117", "Cu -1.263 -0.729 -4.117", "Cu 0.000 -1.458 4.117", "Cu 1.263 -0.729 -4.117", "Cu -1.263 0.729 4.117", "Cu 0.000 1.458 -4.117", "Cu -3.788 -0.727 2.058", "Cu 2.524 2.917 -2.058", "Cu -2.524 -2.917 2.058", "Cu 3.788 0.727 -2.058", "Cu -1.264 -3.644 -2.058"]}, "run_times": ["r²SCAN relaxation of the perfect crystal, in the DFT code (1 atoms): 12 s on 8 vCPUs (AMD EPYC).", "r²SCAN relaxation of a fault, with single points of it and of the perfect crystal, in the DFT code, in which at least one calculation stopped for want of memory (16 atoms): 551 s on 16 vCPUs (AMD EPYC).", "a search of a guest's sites and forms on the learned potential PET-MAD (192 atoms): 98 s on 16 vCPUs (AMD EPYC).", "r²SCAN runs of the wide cell without a guest, in the DFT code, 2 runs (192 atoms): 56 to 359 s each on 16 vCPUs (AMD EPYC).", "r²SCAN relaxation and single point of a guest at one site, in the DFT code, 5 runs (192 atoms): 1,402 to 2,109 s each on 16 vCPUs (AMD EPYC).", "PBEsol search for the perfect crystal's volume, in the DFT code (1 atoms): 4 s on 8 vCPUs (AMD EPYC).", "PBEsol single points on r²SCAN's structures, in the DFT code, 3 runs (192 atoms): 567 to 783 s each on 16 vCPUs (AMD EPYC).", "RPBE search for the perfect crystal's volume, in the DFT code (1 atoms): 6 s on 8 vCPUs (AMD EPYC).", "RPBE single points on r²SCAN's structures, in the DFT code, 3 runs (192 atoms): 411 to 592 s each on 16 vCPUs (AMD EPYC)."]}